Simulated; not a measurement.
{"formula": "P2N6H10S", "space_group": "P2_1/c", "property": "point defect", "of": {"defect": "N vacancy", "site_is_one_of": [["N", "4e", 0.0125, 0.5631, 0.2424], ["N", "4e", 0.0803, 0.2203, 0.0761], ["N", "4e", 0.1689, 0.6159, 0.6813], ["N", "4e", 0.2995, 0.5895, 0.1267], ["N", "4e", 0.339, 0.6026, 0.523], ["N", "4e", 0.4389, 0.6881, 0.8076]]}, "method": {"name": "HSE06 supercell at one k-point, with the atoms held where r²SCAN+rVV10 left them after a search in PBEsol, and corrected for its size", "program": "VASP 6.6.1, with our DFT code for the band gap and the permittivities, and pydefect 0.10.1 for the correction", "known_error": "Seven anion vacancies' levels were 0.5 eV from measured ones on average; it binds localised holes less deeply than our study in r²SCAN, by up to 2 eV in the widest gaps."}, "notes": ["Charges from +3 to −1 were calculated, in a supercell of 152 atoms whose images lie 11.7 Å apart. There, at one mean-value k-point, away from Γ, VASP relaxed 15 defect structures with PBEsol, and then, with r²SCAN+rVV10, the best at each charge that the defect held. A relaxation stops, often at its first step in the second functional, once it is predicted to gain under 4 meV more in the first or 8 meV in the second, and that gain is counted. One that runs out of steps may have up to 50 meV left. The size correction (after Kumagai and Oba) uses a static permittivity of 4.4 to 6.3 by axis. Of the six sites that N has, only three were calculated.", "Only the nearest neighbours are listed, so longer bonds may be left out.", "The remaining notes are on the crystal's structure and ground state.", "In a crystal of molecules, the gap in r²SCAN+rVV10 was typically 35 to 45% narrower than by G₀W₀ in our tests."], "caution": "Some of these results are doubtful; see the notes after them.", "structure": {"cell": {"a": 9.954, "b": 7.555, "c": 9.862, "beta": 107.38}, "sites": [["P", "4e", 0.1345, 0.0851, 0.2152], ["P", "4e", 0.3074, 0.6985, 0.6583], ["N", "4e", 0.0125, 0.5631, 0.2424], ["N", "4e", 0.0803, 0.2203, 0.0761], ["N", "4e", 0.1689, 0.6159, 0.6813], ["N", "4e", 0.2995, 0.5895, 0.1267], ["N", "4e", 0.339, 0.6026, 0.523], ["N", "4e", 0.4389, 0.6881, 0.8076], ["H", "4e", -0.0053, 0.1758, -0.0031], ["H", "4e", 0.0186, 0.0389, 0.6769], ["H", "4e", 0.0581, 0.6766, 0.2208], ["H", "4e", 0.1569, 0.242, 0.5329], ["H", "4e", 0.2691, 0.542, 0.0261], ["H", "4e", 0.263, 0.5242, 0.4601], ["H", "4e", 0.2971, 0.4998, 0.2027], ["H", "4e", 0.3993, 0.6631, 0.4693], ["H", "4e", 0.4516, 0.5649, 0.8517], ["H", "4e", 0.4687, 0.2347, 0.7032], ["S", "4e", 0.2975, 0.2078, 0.3538]], "relaxed_in": "r²SCAN+rVV10", "starting_structure": "a calculated one from the Materials Project"}, "values": {"host_band_gap_eV": 5.65, "stable_charges": [1, -1], "further_charges_may_be_stable": true, "transition_levels": [{"charges": "+1/-1", "above_valence_band_eV": 2.75, "below_conduction_band_eV": 2.9}]}, "ground_state": {"method": "r²SCAN+rVV10", "program": "our DFT code", "energy_above_hull_meV_per_atom": 0, "magnetic_order": "none"}, "notes_on_the_results": {"notes": ["VASP then ran HSE06 on four of the defect's structures and on the perfect cell, with the atoms held. Those are the states that were stable in r²SCAN or might become so, and the hybrid hasn't tested any other charge. The valence-band top is the perfect cell's highest level, moved by r²SCAN's step from its k-point to the true top, and the gap of 5.7 eV is HSE06's by our DFT code.", "As the Fermi level rises through the gap, the defect's charge goes from +1 to −1. (+1/−1) lies 2.75 eV above the valence-band top and 2.90 eV below the conduction-band bottom. It takes more than one electron at once (negative U), and there the charge 0 lies 0.14 eV higher.", "Counting from the valence-band top, the study from r²SCAN+rVV10's energies, in the same gap, has (+1/0) unsettled at 2.32 eV; (0/−1) at 3.08 eV. That study's energy at a charge of 0 isn't plain r²SCAN's, whose self-interaction tends to spread a carrier. The trapped hole's energy is taken from its orbital, as calculated in the same structure without that carrier.", "At a charge of +1, one H atom nearby moves 1.3 Å towards the site, and then has 1 N at 1.02 Å, while one other H atom moves 0.8 Å towards the site. At a charge of −1, its 2 nearest P (at first 1.60 Å away) move by up to 0.2 Å outwards and 0.1 Å inwards.", "With self-interaction taken out, the study in r²SCAN traps a hole 3.08 eV from the valence-band top, at a charge of 0. Methods can differ by half an eV or more on such a carrier, even on one structure.", "It didn't settle on every site, so a lower one may have been missed.", "The study in r²SCAN has these doubts, which the hybrid hasn't tested. With the Fermi level at the valence-band top, S on N's site and a distant vacancy of S together cost 0.7 eV less, so there this vacancy may turn into such a pair.", "HSE06 often makes so wide a gap too narrow, by a few tenths of an eV or, in the widest, by over 2 eV, so levels may lie further from one edge or both than is given, and one just inside the true gap may be missed."]}, "run_times": {"this_property": ["Our DFT code, r²SCAN single point, 2 runs (76 atoms): 9 s (18 k-points) and 29 s (60 k-points) on 16 vCPUs (Intel Xeon).", "Our DFT code, r²SCAN single point with band energies, 3 runs (76 atoms): from 8 s (18 k-points, bands at 5 k-points) to 42 s (18 k-points, bands at 68 k-points) on 16 vCPUs, summing to 73 s.", "Our DFT code, HSE06 single point (76 atoms, 8 k-points): 89 s on 32 vCPUs (Intel Xeon).", "Our DFT code, r²SCAN DFPT Γ-point phonons, permittivity and Born charges with their ground state (76 atoms, 18 k-points, further k-points of its own for the field's response): 4.8 min on 16 vCPUs (Intel Xeon).", "pydefect, finite-size charge corrections, 26 runs: 1 to 7 s each on 4 vCPUs, summing to 68 s.", "Its runs, timed or not, include those on the perfect crystal, and the semilocal search for the defect's structures."]}}